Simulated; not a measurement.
{"formula": "MnTiV4O12", "space_group": "C2", "property": "magnetic ground state among collinear orders", "method": {"name": "r²SCAN+U (U = 1.7 eV on Mn, 1.4 eV on Ti and 1 eV on V)", "program": "dft", "known_error": "On oxides and halides with a U in our tests, it told rightly whether a magnet has a net moment or is an antiferromagnet in 158 of 184, missed measured ordered moments by 0.3 μB on average, and gave an order to 10 of 11 that really have none. Its competing phases and elements may have used any of our builds. Put on one zero, their energies agreed within 0.13 meV per atom in nine of ten, but about one magnetic run in fifty ended in another state."}, "notes": ["The moments are spins alone, and a site's is that within a sphere whose radius is about 0.4 of its atom's shortest bond.", "A label such as V1 counts that element's sites, in the structure's order.", "In our tests on oxides, the gap in r²SCAN with a U missed measured ones by 0.5 eV on average, and was about as often too wide as too narrow."], "caution": "Some of these results are doubtful; see the notes after them.", "structure": {"cell": {"a": 10.503, "b": 8.955, "c": 5.562, "beta": 107.85}, "sites": [["Mn", "2a", 0, -0.0131, 0], ["Ti", "2b", 0, 0.1646, 0.5], ["V", "4c", 0.2193, 0.6828, 0.0512], ["V", "4c", 0.2197, 0.4779, 0.5696], ["O", "4c", 0.1051, 0.0189, 0.3983], ["O", "4c", 0.1082, 0.1595, 0.8615], ["O", "4c", 0.1272, 0.3224, 0.4703], ["O", "4c", 0.162, 0.5841, 0.2539], ["O", "4c", 0.1545, 0.6196, 0.7461], ["O", "4c", 0.1835, 0.8696, 1.0763]], "relaxed_in": "r²SCAN+U (U = 1.7 eV on Mn, 1.4 eV on Ti and 1 eV on V)", "starting_structure": "a calculated one from the Materials Project"}, "values": {"magnetic_order": "antiferromagnetic", "kind_of_order_is_decided_in_this_method": false, "net_moment_μB_per_formula_unit": 0.0, "site_moments_μB": {"Mn": [4.16, -4.16], "V1": [0.06, -0.06], "V2": [0.71, -0.71], "O3": [0.06, -0.06]}, "list_of_orders": [{"order": "the ground state's order (spins opposed in none of the Mn–V2 pairs at 3.18 Å, none of the V2–V2 pairs at 4.44 Å and all at 4.62 Å)", "energy_meV_per_magnetic_atom": -0.1}, {"order": "parallel spins", "energy_meV_per_magnetic_atom": 0}, {"order": "spins opposed in none of the Mn–V2 pairs at 3.18 Å, all of the V2–V2 pairs at 4.44 Å and half at 4.62 Å", "energy_meV_per_magnetic_atom": 0.0}, {"order": "spins opposed in all of the Mn–V2 pairs at 3.18 Å, none of the V2–V2 pairs at 4.44 Å and none at 4.62 Å", "energy_meV_per_magnetic_atom": 4.7}]}, "ground_state": {"method": "r²SCAN+U", "program": "dft", "energy_above_hull_meV_per_atom": 58}, "notes_on_the_results": {"notes": ["By their coarse meshes of k-points, the list's energies can be several meV off.", "The crystal's relaxation moved far from the starting structure.", "The magnetic order is undecided, since the lowest states are too close to rank with confidence. One of them has a net moment of 7.0 μB per formula unit, and the values are for another. Spins are parallel out to 4.44 Å, and opposed in all of the V2–V2 pairs at 4.62 Å and in none of the Mn–V2 pairs at 4.94 Å. The spins form alternating (010) layers, 4.5 Å apart.", "This is the lowest state found from 14 collinear starts. The list's distances and energies, per magnetic atom, are from rougher runs with fewer k-points, on the structure relaxed from parallel spins. With the full k-points, and relaxed only where that promised a gain, this state lies 0.1 meV per magnetic atom below parallel spins. Relaxing this order promised next to no gain, so its structure is the one to which the parallel start relaxed. The gap depends on the order: in r²SCAN+U and on the same k-points, another state, with a net moment of 7.0 μB per formula unit, has a gap that is 0.27 eV narrower. The list leaves out further states, from 0.0 up. The atoms that count as magnetic here are all of the Mn and half of the V.", "The electrons with a U may settle in several states, and this is the lowest that a search found in this cell."]}}